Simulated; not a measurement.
{"step": "SiHCl* → SiH* + Cl*", "face": "Mo(111)", "about": "Part of a network of reactions for the thermal atomic layer deposition of Mo on itself. The slab was cut from the crystal at rev-vdW-DF2's lattice (a = 3.149 Å), and is 9.7 Å thick, with its lowest 50% of atoms held. In rev-vdW-DF2 its surface energy is 8% above that of the lowest face that was tried, (110). In rev-vdW-DF2's tests of this slab with Cl, CO and an adatom, a finer k-mesh than the energies' moved an energy of adsorption by up to 0.03 eV (1.5%), a wider cell (where the site was the same) by 0.010 eV (0.6%), and more held layers by 0.06 eV (3.7%), where the percentages are of those energies' mean size.", "method": "Plane-wave PAW DFT in our DFT code. rev-vdW-DF2 made the structures and vibrations, from starts that learned potentials proposed, and r²SCAN+rVV10, optB88-vdW and RPBE are single points on those structures. optB88-vdW is close kin to rev-vdW-DF2, so their agreement shows little, and RPBE has no dispersion, so it binds large fragments too weakly. A star marks what is adsorbed. Each fragment is alone in its cell on a clean face, where a film that grows is crowded and rough. Energies are electronic, with no zero-point energy unless they say so. The slab is Mo84, with its lowest 42 atoms held, in a cell of 1.20 nm² by 25 Å, with a dipole correction. Its k-mesh is 2×2 shifted for structures and 3×3 shifted for energies, which are extrapolated from a Gaussian smearing of 0.2 eV. Each energy had a search for lower electronic states. rev-vdW-DF2's also tested for a magnet, and the other methods have spin only where it found one. Wavenumbers are with the slab held still, so by the reduced mass the stretch of a bond to one of its atoms is too low, by up to about half where that atom is much the lighter. Reactants and products are each at their lowest found, and apart, from runs that aren't among those timed here. Atoms count as bonded within 1.22 times the sum of their covalent radii plus 0.1 Å, and hollows of different stacking aren't told apart.", "search": "The learned potential PET-MAD began 18 scans and 40 guesses with the bonds half made, and refined the lowest, which it also tried at 24 other places. Another learned potential climbed from 32 copies of the lowest tops. DFT tried 1 of the lowest paths, and a lower one may exist. Moves between sites and conformers are taken to be faster than the step. One calculator jumped between all these structures, which is the likely cause of any warning on its trajectory's energy.", "known_errors": ["Against 15 barriers of small molecules on Ru, Rh, Ir and NiAl, derived from measurements (three are those of functionals that match molecular beams, one of them RPBE), the mean absolute error was 0.41 eV (46% of the mean size) in rev-vdW-DF2, 0.50 (55%) in r²SCAN+rVV10, 0.35 (39%) in optB88-vdW and 0.16 (18%) in RPBE. On average rev-vdW-DF2 put the 7 from the gas 0.56 eV (77%) too low, the 5 splittings on the surface 0.29 eV (31%) too low and the 3 recombinations 0.28 eV (22%) too high. In rev-vdW-DF2, 29 differences between them of over 0.2 eV (0.87 on average) were 58% off, and 86% had the right sign. So rev-vdW-DF2 missed our pass mark (0.2 eV and 25%, with differences under 50% off and 85% right in sign). RPBE met it. Trends between faces are barely tested. No measured case had a halogen, a precursor or a large ligand, or was on Mo or a silicide.", "A random 162 steps were searched again on PET-MAD alone, about three times as hard and from another seed. In rev-vdW-DF2 its top was over 0.1 eV lower (about 14% of a typical barrier) in 24, and that much higher in 11. Only 10 of the lower ones were converged saddles that lead to the products, and those were at most 0.5 eV lower.", "As a test of the program alone, VASP made r²SCAN+rVV10 single points on the same structures for 1099 steps of smaller fragments without spin. Its barriers differed from our DFT code's by a mean 0.004 eV (0.6% of their mean size), and by at most 0.03."], "outcome": "On the lowest proposed path DFT found no saddle, and its start relaxed straight to the products. The top is no stationary point: DFT relaxed it with its reacting coordinates held where PET-MAD's path was highest, and with springs on any other bond within the adsorbate that was about to part.", "rates": {"about": "By transition-state theory, at kT/h over the highest in free energy of the top and the two sides, with no tunnelling, diffusion or count of equivalent paths. Where two fragments meet, a constant is per site, and is to be multiplied by both coverages. The adsorbate's atoms vibrate harmonically on a rigid slab, with imaginary modes and those under 50 cm⁻¹ raised to that, which understates the entropy of what is loosely bound.", "°C": [200, 300, 400]}, "in_rev-vdW-DF2": {"apart": {"Cl*": "Cl to 3 Mo", "SiH*": "Si to 7 Mo; H to 1 Mo"}, "along_the_path": {"top": {"eV_against_the_top_on_the_structures_mesh": 0.0, "parting_Si1–Cl3_Å": 2.48, "bonded": "Si to 3 Mo; H to 1 Mo; Cl to 1 Mo"}, "after": {"eV_against_the_top_on_the_structures_mesh": -1.35, "parting_Si1–Cl3_Å": 5.37, "bonded": "Si to 7 Mo; H to 1 Mo; Cl to 1 Mo"}}, "at_the_top": {"bonds_to_the_slab_Å": {"Si1–Mo(s)": [2.47, 2.58, 2.79], "H2–Mo(s)": [2.04], "Cl3–Mo(s)": [2.48]}, "own_bonds_Å": {"Si1–H2": 1.59, "Si1–Cl3": 2.48}, "bader_charge_e": -0.69, "bader_charges_e": {"Si1": 0.55, "H2": -0.61, "Cl3": -0.63}, "work_function_eV": {"clean": 4.27, "with_it": 4.58}, "d_band_centre_of_the_bonded_atoms_when_clean_eV": -0.12, "largest_move_of_a_slab_atom_Å": 0.13, "wavenumbers_cm-1": "46i 69 90 218 234 284 483 821 1580", "structure_Å": "Si1 0.00 0.00 1.47; H2 -1.53 -0.05 1.91; Cl3 0.57 -2.24 2.36; Mo(s) 0.17 -0.90 -0.82; Mo(s) 1.86 1.11 0.07; Mo(s) -2.39 -0.37 0.08; Mo(s) 0.98 -3.24 0.12"}}, "notes": ["SiHCl* has no energy, as it relaxed to SiH* + Cl*."], "run_times": ["a search for a fragment's poses with the learned potential PET-MAD (87 atoms): 172 s on 16 vCPUs (AMD EPYC).", "a search for a step's saddles with the learned potential PET-MAD (87 atoms): 365 s on 16 vCPUs (AMD EPYC).", "rev-vdW-DF2 search for a saddle and its ends in our DFT code, with the learned potential PET-MAD choosing the steps, 2 runs (87 atoms): 1,355 to 1,512 s each on 16 vCPUs (AMD EPYC).", "rev-vdW-DF2 relaxation of a slab in our DFT code (84 atoms): 71 s on 16 vCPUs (Intel Xeon).", "rev-vdW-DF2 single point on a slab in our DFT code, with a search for lower electronic states, 3 runs (84 to 87 atoms): 55 to 929 s each on 16 vCPUs (AMD EPYC, Intel Xeon).", "r²SCAN+rVV10 single point on a slab in our DFT code, with a search for lower electronic states, 2 runs (84 to 87 atoms): 183 to 303 s each on 16 vCPUs (AMD EPYC).", "optB88-vdW single point on a slab in our DFT code, with a search for lower electronic states, 2 runs (84 to 87 atoms): 81 to 276 s each on 16 vCPUs (Intel Xeon).", "RPBE single point on a slab in our DFT code, with a search for lower electronic states, 2 runs (84 to 87 atoms): 144 to 168 s each on 16 vCPUs (AMD EPYC, Intel Xeon).", "searches for saddles and their ends with a learned potential, and not DFT (87 atoms): 19 s on one shared H100.", "rev-vdW-DF2 force constants of an adsorbate by finite differences in our DFT code (87 atoms): 1,067 s on 16 vCPUs (Intel Xeon)."]}